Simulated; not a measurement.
{"material": "Ti₃Rh₅ on H-terminated diamond(110)", "family": "contacts to diamond", "design": {"semiconductor": "diamond", "face": "(110)", "contact": "Ti3Rh5", "termination": "H"}, "name": "Ti₃Rh₅ on H-terminated diamond(110)", "semiconductor": "diamond", "semiconductor_face": "(110)", "contact": "Ti3Rh5", "contact_structure": "relaxed from COD 1523696", "contact_space_group": "Pbam", "spin": "none, so any magnetic order is left out", "terminating_element": "H", "segregated_element": null, "method": "Periodic cells of alternating semiconductor and contact, each with two interfaces and its own orientation of the contact, which takes the strain. The learned potential PET-MAD chose each cell's endings and arrangement. Our DFT code then relaxed all but the semiconductor's middle in r²SCAN (PAW, 480 eV). A barrier joins r²SCAN's Fermi level to the bulk's HSE06 band edges through the electrostatic potential in that middle, with spin–orbit coupling in the valence edge. It and the interface energy are means of the cell's two interfaces. The interface energy is against the bulk semiconductor and the strained contact, whose strain energy is the learned potential's, at the chemical potentials given, which are in the middle of any range that is left free, and against the pure element for any added atoms. That with no reservoir has each cell at the potentials that favour it least, of those that the two crystals allow. A relaxation has settled once its forces are under 0.12 eV/Å and the next step promises under 0.03 eV, or once they are under 0.35 eV/Å and two steps have gained under 0.03 eV.", "check_against_measurements": {"summary": "This method failed its comparison with measurements on such contacts. Against published hole barriers of 38 contacts on bare or terminated diamond, it was 0.62 eV off (root mean square), and 0.31 eV too high on average. The difference between two contacts or terminations was 0.66 eV off, which ties with the 0.67 eV of predicting none. Compounds and interface energies are unchecked. That comparison came before terminated faces were made to keep their order, and a rerun of most of those cases was no better. The calculated gap is 5.30 eV, against a measured 5.47 (as quoted by Baumann and Nemanich, Journal of Applied Physics 83, 2072, 1998). So these values are this method's, and aren't known to be a real contact's.", "properties": {}}, "notes": ["with one cell, the barrier is that of the arrangement found, and another search could give a different one", "every interface is clean and at 0 K; the search lets the outer 3 to 4 Å of each crystal mix, which for a reactive metal can take up most or all of the contact, as that may be only 11 Å thick", "the search is short and can miss the lowest arrangement, and the barriers have no image lowering or band bending", "the k-mesh is shifted to leave out the zone's centre, so states at a band's very edge aren't sampled; a negative barrier means that the Fermi level lies in the band, and its size is rough", "VASP supplied the band edges' small steps from the k-mesh to the true extrema, and the spin–orbit shift", "each face has one terminating atom for each of its outer atoms, and the search favoured arrangements that keep that layer on it under the contact"], "electron_barrier_eV": 4.66, "hole_barrier_eV": 0.64, "hse06_band_gap_eV": 5.3, "interface_energy_J_per_m2": 1.27, "interface_energy_with_no_reservoir_J_per_m2": 1.34, "values_are": "means over the cells", "cells_without_a_result": 0, "barrier_standard_error_eV": 0.14, "barrier_standard_error_is": "from the 0.14 eV by which such a contact's cells usually scatter", "chemical_potentials_against_the_elements_eV": {"C": 0.0, "Ti": -1.12, "Rh": -0.67}, "cells": [{"contact_face": "(110)", "contact_strains_percent": [6.2, 5.3], "area_angstrom2": 53.8, "formula": "C168H24Rh26Ti16", "electron_barrier_eV": 4.66, "hole_barrier_eV": 0.64, "interface_energy_J_per_m2": 1.27, "k_mesh": [6, 2, 1], "largest_force_eV_per_angstrom": 0.193, "relaxation_settled": true, "thickest_mixed_layer_angstrom": 0.0, "contact_atoms": 42, "contact_atoms_over_3.6_angstrom_from_the_semiconductors": 38, "structure_from_the_learned_potential": {"lattice_angstrom": [[2.518, 3.561, 0.0], [-10.071, 7.121, 0.0], [-0.29, 0.907, 33.072]], "species": ["Rh", "Rh", "Ti", "Rh", "Rh", "Ti", "Ti", "Rh", "Rh", "Ti", "Rh", "H", "H", "H", "H", "H", "H", "H", "H", "H", "H", "H", "H", "C", "C", "C", "C", "C", "C", "C", "C", "C", "C", "C", "C", "C", "C", "C", "C", "C", "C", "C", "C", "C", "C", "C", "C", "C", "C", "C", "C", "C", "C", "C", "C", "C", "C", "C", "C", "C", "C", "C", "C", "C", "C", "C", "C", "C", "C", "C", "C", "C", "C", "C", "C", "C", "C", "C", "C", "C", "C", "C", "C", "C", "C", "C", "C", "C", "C", "C", "C", "C", "C", "C", "C", "C", "C", "C", "C", "C", "C", "C", "C", "C", "C", "C", "C", "C", "C", "C", "C", "C", "C", "C", "C", "C", "C", "C", "C", "C", "C", "C", "C", "C", "C", "C", "C", "C", "C", "C", "C", "C", "C", "C", "C", "C", "C", "C", "C", "C", "C", "C", "C", "C", "C", "C", "C", "C", "C", "C", "C", "C", "C", "C", "C", "C", "C", "C", "C", "C", "C", "C", "C", "C", "C", "C", "C", "C", "C", "C", "C", "C", "C", "C", "C", "C", "C", "C", "C", "C", "C", "C", "C", "C", "C", "C", "C", "C", "C", "C", "C", "H", "H", "H", "H", "H", "H", "H", "H", "H", "H", "H", "H", "Rh", "Ti", "Rh", "Rh", "Ti", "Ti", "Rh", "Rh", "Ti", "Rh", "Rh", "Ti", "Rh", "Rh", "Ti", "Rh", "Rh", "Ti", "Rh", "Rh", "Ti", "Ti", "Rh", "Rh", "Ti", "Rh", "Rh", "Ti", "Rh", "Rh", "Ti"], "cartesian_positions_angstrom": [[-9.854, 7.062, -12.323], [-2.576, 4.597, -12.175], [-0.134, 2.871, -11.592], [-5.494, 3.987, -11.188], [-5.784, 6.868, -11.112], [-3.296, 2.428, -10.877], [-8.32, 5.98, -10.754], [-8.213, 8.571, -10.608], [-1.245, 0.995, -10.348], [-3.805, 5.446, -10.158], [-1.648, 3.945, -9.716], [-1.253, 1.209, -7.831], [-8.8, 8.331, -7.827], [-6.296, 4.776, -7.818], [-6.305, 8.328, -7.814], [-7.549, 10.368, -7.828], [0.018, 3.24, -7.822], [-7.551, 6.815, -7.81], [-2.515, 3.238, -7.813], [-5.04, 6.82, -7.805], [-2.495, 6.806, -7.815], [-1.238, 4.768, -7.814], [-3.758, 4.731, -7.792], [-7.556, 6.213, -6.892], [-6.298, 8.922, -6.892], [-5.034, 6.214, -6.889], [-6.295, 5.363, -6.892], [1.266, 1.797, -6.899], [-7.553, 9.779, -6.902], [-1.246, 1.796, -6.893], [-2.504, 6.213, -6.89], [0.008, 2.651, -6.894], [-3.771, 5.368, -6.885], [-2.505, 2.64, -6.876], [-1.247, 5.363, -6.874], [-7.551, 7.124, -5.664], [-8.807, 8.008, -5.668], [-6.293, 8.008, -5.665], [-3.773, 8.009, -5.664], [-5.033, 7.129, -5.662], [0.007, 0.001, -5.666], [1.265, 4.443, -5.666], [0.006, 3.561, -5.664], [-3.774, 4.447, -5.661], [-2.515, 3.564, -5.659], [-5.033, 3.566, -5.658], [-1.254, 4.443, -5.658], [-6.294, 8.901, -4.405], [-8.809, 8.901, -4.407], [-7.554, 6.231, -4.406], [-1.255, 1.781, -4.405], [-7.551, 9.791, -4.405], [-6.293, 5.344, -4.406], [-5.033, 6.232, -4.405], [0.005, 2.669, -4.404], [-3.774, 5.343, -4.404], [-2.515, 2.668, -4.4], [-2.513, 6.23, -4.402], [-1.255, 5.34, -4.403], [-7.553, 7.121, -3.147], [-6.294, 8.011, -3.147], [-2.518, 7.121, -3.147], [-3.777, 4.451, -3.147], [-5.036, 7.121, -3.147], [-3.777, 8.011, -3.147], [-2.518, 3.561, -3.147], [-1.259, 4.451, -3.147], [-7.553, 10.682, -3.147], [-8.812, 8.011, -3.147], [0.0, 3.561, -3.147], [-1.259, 0.89, -3.147], [-6.294, 8.902, -1.888], [-7.553, 6.231, -1.888], [-3.777, 5.341, -1.888], [-2.518, 6.231, -1.888], [-6.294, 5.341, -1.888], [-5.036, 6.231, -1.888], [-1.259, 5.341, -1.888], [-2.518, 2.67, -1.888], [-8.812, 8.902, -1.888], [-7.553, 9.792, -1.888], [-1.259, 1.78, -1.888], [0.0, 2.67, -1.888], [-7.553, 7.121, -0.629], [-6.294, 8.011, -0.629], [-2.518, 7.121, -0.629], [-3.777, 4.451, -0.629], [-5.036, 7.121, -0.629], [-3.777, 8.011, -0.629], [-2.518, 3.561, -0.629], [-1.259, 4.451, -0.629], [-7.553, 10.682, -0.629], [-8.812, 8.011, -0.629], [0.0, 3.561, -0.629], [1.259, 4.451, -0.629], [-6.294, 8.902, 0.629], [-7.553, 6.231, 0.629], [-3.777, 5.341, 0.629], [-2.518, 6.231, 0.629], [-6.294, 5.341, 0.629], [-5.036, 6.231, 0.629], [-1.259, 5.341, 0.629], [-2.518, 2.67, 0.629], [-8.812, 8.902, 0.629], [-7.553, 9.792, 0.629], [-1.259, 1.78, 0.629], [0.0, 2.67, 0.629], [-7.553, 7.121, 1.888], [-6.294, 8.011, 1.888], [-2.518, 7.121, 1.888], [-3.777, 4.451, 1.888], [-5.036, 7.121, 1.888], [-3.777, 8.011, 1.888], [-2.518, 3.561, 1.888], [-1.259, 4.451, 1.888], [-7.553, 10.682, 1.888], [-8.812, 8.011, 1.888], [0.0, 3.561, 1.888], [1.259, 4.451, 1.888], [-6.294, 8.902, 3.147], [-7.553, 6.231, 3.147], [-3.777, 5.341, 3.147], [-2.518, 6.231, 3.147], [-6.294, 5.341, 3.147], [-5.036, 6.231, 3.147], [-1.259, 5.341, 3.147], [-2.518, 2.67, 3.147], [-8.812, 8.902, 3.147], [-7.553, 9.792, 3.147], [-1.259, 1.78, 3.147], [0.0, 2.67, 3.147], [0.0, -0.0, 4.406], [-8.812, 8.013, 4.405], [-0.001, 3.561, 4.406], [1.259, 4.452, 4.406], [-1.26, 4.451, 4.406], [-7.551, 7.121, 4.406], [-6.292, 8.012, 4.404], [-2.52, 3.562, 4.404], [-5.033, 7.122, 4.405], [-3.776, 8.014, 4.406], [-5.036, 3.564, 4.403], [-3.777, 4.451, 4.403], [1.259, 1.779, 5.664], [-7.552, 9.79, 5.663], [0.001, 2.673, 5.665], [-1.258, 1.783, 5.665], [-6.291, 8.9, 5.661], [-6.29, 5.341, 5.662], [-1.26, 5.343, 5.663], [-7.55, 6.23, 5.664], [-2.518, 6.234, 5.66], [-2.518, 2.673, 5.663], [-5.034, 6.234, 5.664], [-3.776, 5.342, 5.661], [-8.813, 8.011, 6.92], [-0.002, -0.003, 6.921], [-7.551, 7.121, 6.919], [-1.257, 0.894, 6.922], [-6.292, 8.013, 6.92], [0.002, 3.562, 6.926], [-1.257, 4.455, 6.923], [-6.292, 4.455, 6.923], [-2.517, 3.562, 6.923], [-5.031, 7.122, 6.922], [-2.518, 7.122, 6.92], [-3.777, 4.452, 6.92], [1.257, 1.785, 8.179], [-7.555, 9.785, 8.179], [-7.551, 6.228, 8.178], [-6.292, 8.908, 8.177], [-1.257, 1.787, 8.184], [0.0, 2.669, 8.183], [-5.033, 6.227, 8.18], [-1.256, 5.348, 8.186], [-2.514, 2.669, 8.182], [-6.293, 5.347, 8.182], [-2.517, 6.229, 8.179], [-3.774, 5.346, 8.179], [-8.812, 7.985, 9.393], [0.001, 0.02, 9.401], [-7.554, 7.137, 9.411], [-6.294, 7.996, 9.408], [0.008, 3.583, 9.412], [1.266, 4.437, 9.413], [-2.513, 3.582, 9.41], [-1.253, 4.434, 9.413], [-5.033, 7.14, 9.412], [-3.776, 4.43, 9.405], [-3.776, 7.999, 9.414], [-5.036, 3.583, 9.407], [-6.301, 8.631, 10.316], [-8.819, 8.588, 10.328], [-7.568, 6.541, 10.333], [-7.547, 10.104, 10.338], [-5.024, 6.536, 10.33], [-0.001, 2.991, 10.339], [-1.249, 5.019, 10.343], [-2.514, 2.988, 10.332], [-1.243, 1.463, 10.35], [-3.768, 5.025, 10.327], [-2.518, 6.541, 10.323], [-6.294, 5.028, 10.338], [1.662, 2.29, 12.233], [-6.258, 7.912, 12.678], [-1.256, 1.684, 12.864], [-1.837, 4.788, 13.12], [-4.25, 3.811, 13.264], [-9.282, 7.372, 13.393], [-4.266, 6.496, 13.622], [-7.077, 5.811, 13.707], [0.148, 3.364, 14.106], [-7.479, 8.769, 14.694], [-2.718, 2.732, 14.84], [-2.592, 5.308, 15.43], [-5.236, 4.509, 15.472], [-0.3, 1.012, 15.564], [-5.436, 7.319, 15.617], [-7.951, 6.428, 16.198], [-0.589, 3.892, 16.496], [-8.383, 9.398, 16.943], [-3.484, 3.266, 17.353], [-3.942, 6.262, 17.491], [-6.434, 5.35, 17.79], [-1.398, 1.79, 17.795], [-6.401, 8.001, 18.091], [-9.383, 7.434, 18.236], [-1.969, 4.864, 18.641], [0.314, 3.251, 19.098], [-4.915, 4.278, 19.386], [-4.911, 6.942, 19.964], [-7.623, 6.196, 20.11], [-2.497, 2.569, 20.026], [-7.755, 8.953, 20.146]]}, "structure_relaxed_in_r2scan": {"lattice_angstrom": [[2.518, 3.561, 0.0], [-10.071, 7.121, 0.0], [-0.353, 0.986, 33.214]], "species": ["Rh", "Rh", "Ti", "Rh", "Rh", "Ti", "Ti", "Rh", "Rh", "Ti", "Rh", "H", "H", "H", "H", "H", "H", "H", "H", "H", "H", "H", "H", "C", "C", "C", "C", "C", "C", "C", "C", "C", "C", "C", "C", "C", "C", "C", "C", "C", "C", "C", "C", "C", "C", "C", "C", "C", "C", "C", "C", "C", "C", "C", "C", "C", "C", "C", "C", "C", "C", "C", "C", "C", "C", "C", "C", "C", "C", "C", "C", "C", "C", "C", "C", "C", "C", "C", "C", "C", "C", "C", "C", "C", "C", "C", "C", "C", "C", "C", "C", "C", "C", "C", "C", "C", "C", "C", "C", "C", "C", "C", "C", "C", "C", "C", "C", "C", "C", "C", "C", "C", "C", "C", "C", "C", "C", "C", "C", "C", "C", "C", "C", "C", "C", "C", "C", "C", "C", "C", "C", "C", "C", "C", "C", "C", "C", "C", "C", "C", "C", "C", "C", "C", "C", "C", "C", "C", "C", "C", "C", "C", "C", "C", "C", "C", "C", "C", "C", "C", "C", "C", "C", "C", "C", "C", "C", "C", "C", "C", "C", "C", "C", "C", "C", "C", "C", "C", "C", "C", "C", "C", "C", "C", "C", "C", "C", "C", "C", "C", "C", "H", "H", "H", "H", "H", "H", "H", "H", "H", "H", "H", "H", "Rh", "Ti", "Rh", "Rh", "Ti", "Ti", "Rh", "Rh", "Ti", "Rh", "Rh", "Ti", "Rh", "Rh", "Ti", "Rh", "Rh", "Ti", "Rh", "Rh", "Ti", "Ti", "Rh", "Rh", "Ti", "Rh", "Rh", "Ti", "Rh", "Rh", "Ti"], "cartesian_positions_angstrom": [[-9.82, 7.02, -12.373], [-2.508, 4.52, -12.258], [-0.117, 2.831, -11.687], [-5.477, 3.958, -11.318], [-5.744, 6.816, -11.275], [-3.319, 2.423, -10.976], [-8.216, 5.893, -10.901], [-8.187, 8.534, -10.69], [-1.296, 0.99, -10.452], [-3.836, 5.461, -10.216], [-1.687, 3.948, -9.778], [-1.265, 1.211, -7.826], [-8.804, 8.335, -7.832], [-6.297, 4.771, -7.825], [-6.295, 8.324, -7.829], [-7.545, 10.355, -7.824], [0.003, 3.226, -7.827], [-7.548, 6.808, -7.827], [-2.527, 3.224, -7.832], [-5.05, 6.818, -7.818], [-2.507, 6.806, -7.816], [-1.255, 4.784, -7.834], [-3.764, 4.751, -7.813], [-7.552, 6.213, -6.907], [-6.29, 8.915, -6.907], [-5.04, 6.218, -6.9], [-6.295, 5.358, -6.903], [1.265, 1.797, -6.904], [-7.547, 9.771, -6.9], [-1.258, 1.794, -6.892], [-2.518, 6.214, -6.895], [0.002, 2.643, -6.896], [-3.779, 5.366, -6.892], [-2.517, 2.64, -6.89], [-1.261, 5.364, -6.887], [-7.555, 7.121, -5.673], [-8.813, 8.006, -5.672], [-6.298, 8.008, -5.673], [-3.779, 8.012, -5.668], [-5.038, 7.129, -5.668], [0.0, -0.001, -5.669], [1.259, 4.442, -5.665], [-0.002, 3.56, -5.67], [-3.778, 4.444, -5.667], [-2.518, 3.56, -5.669], [-5.041, 3.566, -5.666], [-1.261, 4.446, -5.667], [-6.292, 8.898, -4.409], [-8.808, 8.898, -4.408], [-7.553, 6.232, -4.408], [-1.254, 1.781, -4.406], [-7.55, 9.791, -4.405], [-6.293, 5.342, -4.406], [-5.034, 6.234, -4.408], [0.006, 2.67, -4.406], [-3.775, 5.342, -4.406], [-2.516, 2.669, -4.404], [-2.516, 6.232, -4.406], [-1.258, 5.34, -4.405], [-7.553, 7.121, -3.147], [-6.294, 8.011, -3.147], [-2.518, 7.121, -3.147], [-3.777, 4.451, -3.147], [-5.036, 7.121, -3.147], [-3.777, 8.011, -3.147], [-2.518, 3.561, -3.147], [-1.259, 4.451, -3.147], [-7.553, 10.682, -3.147], [-8.812, 8.011, -3.147], [0.0, 3.561, -3.147], [-1.259, 0.89, -3.147], [-6.294, 8.902, -1.888], [-7.553, 6.231, -1.888], [-3.777, 5.341, -1.888], [-2.518, 6.231, -1.888], [-6.294, 5.341, -1.888], [-5.036, 6.231, -1.888], [-1.259, 5.341, -1.888], [-2.518, 2.67, -1.888], [-8.812, 8.902, -1.888], [-7.553, 9.792, -1.888], [-1.259, 1.78, -1.888], [0.0, 2.67, -1.888], [-7.553, 7.121, -0.629], [-6.294, 8.011, -0.629], [-2.518, 7.121, -0.629], [-3.777, 4.451, -0.629], [-5.036, 7.121, -0.629], [-3.777, 8.011, -0.629], [-2.518, 3.561, -0.629], [-1.259, 4.451, -0.629], [-7.553, 10.682, -0.629], [-8.812, 8.011, -0.629], [0.0, 3.561, -0.629], [1.259, 4.451, -0.629], [-6.294, 8.902, 0.629], [-7.553, 6.231, 0.629], [-3.777, 5.341, 0.629], [-2.518, 6.231, 0.629], [-6.294, 5.341, 0.629], [-5.036, 6.231, 0.629], [-1.259, 5.341, 0.629], [-2.518, 2.67, 0.629], [-8.812, 8.902, 0.629], [-7.553, 9.792, 0.629], [-1.259, 1.78, 0.629], [0.0, 2.67, 0.629], [-7.553, 7.121, 1.888], [-6.294, 8.011, 1.888], [-2.518, 7.121, 1.888], [-3.777, 4.451, 1.888], [-5.036, 7.121, 1.888], [-3.777, 8.011, 1.888], [-2.518, 3.561, 1.888], [-1.259, 4.451, 1.888], [-7.553, 10.682, 1.888], [-8.812, 8.011, 1.888], [0.0, 3.561, 1.888], [1.259, 4.451, 1.888], [-6.294, 8.902, 3.147], [-7.553, 6.231, 3.147], [-3.777, 5.341, 3.147], [-2.518, 6.231, 3.147], [-6.294, 5.341, 3.147], [-5.036, 6.231, 3.147], [-1.259, 5.341, 3.147], [-2.518, 2.67, 3.147], [-8.812, 8.902, 3.147], [-7.553, 9.792, 3.147], [-1.259, 1.78, 3.147], [0.0, 2.67, 3.147], [-0.0, -0.002, 4.406], [-8.814, 8.011, 4.405], [0.001, 3.558, 4.407], [1.259, 4.449, 4.405], [-1.257, 4.452, 4.408], [-7.554, 7.121, 4.406], [-6.295, 8.011, 4.406], [-2.516, 3.56, 4.407], [-5.037, 7.12, 4.406], [-3.778, 8.011, 4.406], [-5.036, 3.561, 4.405], [-3.776, 4.449, 4.406], [1.258, 1.78, 5.663], [-7.553, 9.79, 5.664], [-0.001, 2.67, 5.667], [-1.258, 1.778, 5.664], [-6.295, 8.9, 5.665], [-6.295, 5.34, 5.666], [-1.258, 5.341, 5.668], [-7.555, 6.23, 5.663], [-2.518, 6.232, 5.665], [-2.516, 2.67, 5.667], [-5.035, 6.23, 5.666], [-3.776, 5.34, 5.665], [-8.814, 8.011, 6.921], [-0.002, -0.002, 6.921], [-7.555, 7.118, 6.922], [-1.26, 0.892, 6.926], [-6.296, 8.009, 6.923], [-0.001, 3.559, 6.926], [-1.259, 4.453, 6.929], [-6.295, 4.449, 6.924], [-2.518, 3.559, 6.927], [-5.037, 7.117, 6.927], [-2.516, 7.12, 6.926], [-3.775, 4.454, 6.927], [1.257, 1.783, 8.186], [-7.555, 9.787, 8.186], [-7.551, 6.224, 8.181], [-6.294, 8.904, 8.186], [-1.259, 1.788, 8.189], [0.0, 2.672, 8.192], [-5.035, 6.225, 8.189], [-1.257, 5.346, 8.191], [-2.517, 2.672, 8.193], [-6.293, 5.34, 8.187], [-2.514, 6.232, 8.193], [-3.773, 5.346, 8.191], [-8.814, 7.983, 9.405], [-0.004, 0.023, 9.408], [-7.557, 7.131, 9.413], [-6.296, 7.982, 9.412], [-0.002, 3.584, 9.422], [1.258, 4.436, 9.416], [-2.514, 3.58, 9.425], [-1.259, 4.441, 9.428], [-5.031, 7.136, 9.422], [-3.772, 4.437, 9.425], [-3.774, 7.995, 9.424], [-5.032, 3.58, 9.427], [-6.311, 8.601, 10.332], [-8.823, 8.565, 10.351], [-7.567, 6.542, 10.336], [-7.541, 10.12, 10.351], [-5.024, 6.536, 10.34], [0.0, 3.001, 10.353], [-1.256, 5.026, 10.356], [-2.514, 2.99, 10.347], [-1.254, 1.461, 10.35], [-3.765, 5.03, 10.347], [-2.519, 6.544, 10.346], [-6.291, 5.024, 10.345], [1.715, 2.27, 12.286], [-6.2, 7.872, 12.711], [-1.188, 1.663, 12.948], [-1.846, 4.799, 13.178], [-4.334, 3.877, 13.377], [-9.234, 7.35, 13.48], [-4.29, 6.515, 13.761], [-7.074, 5.812, 13.811], [0.149, 3.382, 14.185], [-7.526, 8.812, 14.757], [-2.738, 2.755, 14.866], [-2.568, 5.302, 15.495], [-5.245, 4.523, 15.605], [-0.326, 1.047, 15.637], [-5.537, 7.4, 15.711], [-7.997, 6.473, 16.308], [-0.598, 3.909, 16.529], [-8.374, 9.406, 16.997], [-3.476, 3.273, 17.387], [-3.94, 6.27, 17.519], [-6.451, 5.376, 17.848], [-1.418, 1.817, 17.856], [-6.446, 8.045, 18.182], [-9.429, 7.48, 18.322], [-2.018, 4.911, 18.713], [0.278, 3.286, 19.182], [-4.908, 4.283, 19.399], [-4.849, 6.914, 19.992], [-7.651, 6.227, 20.093], [-2.512, 2.589, 20.074], [-7.82, 9.015, 20.207]]}}], "notes_on_the_results": {"notes": ["the search could add or remove atoms at the chemical potentials given, as if from a reservoir, and the interface energy includes what that gained; had the two crystals been their only source, with pure elements left over, the same cells would give 1.34 J/m², or less if those elements reacted in turn"]}, "run_times": ["structure search with the learned potential PET-MAD (234 atoms): 1,454 s on 16 vCPUs (AMD EPYC).", "r²SCAN relaxation in our DFT code (234 atoms): 887 s on 16 vCPUs (Intel Xeon).", "r²SCAN single point in our DFT code (234 atoms): 684 s on 16 vCPUs (Intel Xeon)."]}